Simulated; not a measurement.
{"formula": "CaY2Cu2Al7", "space_group": "R-3m", "property": "orbital make-up of the electronic states", "method": {"name": "r²SCAN, with Löwdin's projections of the states", "program": "our DFT code", "known_error": "In our tests on 61 crystals, our DFT code and VASP agreed within 0.05 eV on a centre and 1 point on a share nine times in ten, but another choice of orbitals often changes a share by 10 to 60% of itself, and typically moves a centre by 0.1 eV, or by 0.3 for an early metal's d and 0.7 for a metal's p."}, "notes": ["Our DFT code projects the states on free atoms' orbitals, made orthogonal by Löwdin's method, and our own script averages over energy, so counts and shares are approximate.", "A shell's centre is the mean energy of the middle 80% of its filled states, over all its element's atoms, and its marks are the means around their 10% and 90% points. Its count includes its share of the bonds, so a formally empty shell has one too.", "Energies are from the Fermi level, and states are counted down to −12 eV, or −17 for Y 4d and Al 3p. A shell may have gaps between its marks, so its centre is a mean and needn't be a level. Weight in a distant band can pull a mark far out, and the centre too.", "Densities of states are of both spins, and are converged to about 5%, except beside narrow peaks and in dips. Those at the Fermi level are averaged over about 0.1 eV, so beside a steep edge they take in its tail.", "The rest of the states lies in shells that aren't named, such as most elements' outer s, or in no orbital, as between the atoms. Most metals' empty p shells aren't projected on, so their neighbours' counts and shares take in part of that weight.", "The empty d shell of Ca is projected on for the shares, and not for the counts.", "The d shells of Ca and Y are wide enough to take in part of the neighbours' states, so their weight in the filled states and at the Fermi level can be too high."], "structure": {"cell": {"a": 5.516, "c": 25.357}, "sites": [["Ca", "3a", 0, 0, 0], ["Y", "6c", 0, 0, 0.1424], ["Cu", "6c", 0, 0, 0.3352], ["Al", "3b", 0, 0, 0.5], ["Al", "18h", 0.1637, 0.8363, 0.2549]], "relaxed_in": "r²SCAN", "starting_structure": "a calculated one from the Open Quantum Materials Database"}, "values": {"filled_shells": {"Y 4d": {"electrons_per_atom": 2.2, "centre_eV": -1.85, "lower_mark_eV": -5.4, "upper_mark_eV": -0.3}, "Cu 3d": {"electrons_per_atom": 9.7, "centre_eV": -3.64, "lower_mark_eV": -4.4, "upper_mark_eV": -2.7}, "Al 3p": {"electrons_per_atom": 2.4, "centre_eV": -3.15, "lower_mark_eV": -7.2, "upper_mark_eV": -0.7}}, "states_at_the_fermi_level_per_eV_per_atom": 0.38, "mean_states_per_eV_per_atom_in_ranges_from_the_fermi_level": {"−1.5 to 0 eV": 0.45, "−0.3 to 0 eV": 0.4, "0 to 0.3 eV": 0.34, "0 to 1.5 eV": 0.33}, "shares_at_the_fermi_level_percent": {"Y 4d": 39, "Al 3p": 37, "Ca 3d": 7, "Cu 3d": 3, "the rest": 13}, "states_at_the_fermi_level_per_eV_per_atom_of_its_element": {"Ca 3d": 0.33, "Y 4d": 0.89, "Cu 3d": 0.063, "Al 3p": 0.24}}, "ground_state": {"method": "r²SCAN", "program": "our DFT code", "energy_above_hull_meV_per_atom": 0, "magnetic_order": "none"}, "notes_on_the_results": {"notes": ["Within 1.5 eV of the Fermi level the density of states, per eV and atom and averaged over about 0.1 eV, is highest (0.58) at the upper end of that range. Within 1.5 eV of the Fermi level it is lowest (0.22) at +0.80 eV."]}, "run_times": {"this_property": ["Our DFT code, r²SCAN single point with density of states, 2 runs (12 atoms, 8×8×8 k-mesh, 14×14×14 k-mesh for the density of states): 23 to 26 s each on 16 vCPUs (AMD EPYC).", "Of these, the runs added for the analysis of the shells (methods run: r²SCAN) used 6.1 vCPU-minutes.", "Of these, the runs added for the analysis of the Fermi level (methods run: r²SCAN) used 6.9 vCPU-minutes.", "A calculation may also rest on runs that weren't added for it."]}}